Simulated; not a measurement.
{"material": "AuGa₂", "family": "compounds of solder joints and wire bonds", "design": {"compound": "AuGa2", "pad": "Au", "solder": "Ga"}, "formula": "AuGa2", "started_from": "a measured structure of the plain compound (Wyckoff, Crystal Structures, volume 1, 1963; Crystallography Open Database 9009000)", "space_group_of_that_start": "Fm-3m", "method": "r²SCAN, at 0 K, with the cell and atoms relaxed and without spin–orbit coupling", "check_against_measurements": {"summary": "For plain compounds the change of volume passed its check against diffraction, where differences between two missed by 1.6 percentage points (root mean square, 106 crystals), or 2.1 for those of Fe and Co (19). Differences in the heat missed calorimetry's by 11 kJ for each mole of atoms on 44 crystals, and by 9 on 8 of Fe and Co. Young's modulus was compared with measurements on 15, one of them calculated in another structure, while Fe₃Al, tried later, gave no value. The energy above rivals is unchecked.", "properties": {"change of volume": {"bar": "met", "least_change_taken_as_resolved": "2.2 percentage points"}, "heat of reaction": {"bar": "missed, with an error in a change of 11 kJ for each mole of atoms, against a bar of 8 and 27 for predicting no change", "least_change_taken_as_resolved": "11.1 kJ/mol of atoms"}, "Young's modulus": {"bar": "missed, with an error in a ratio of a factor of 1.33, against a bar of 1.22 and 1.58 for predicting no change", "least_change_taken_as_resolved": "34%"}}}, "warnings": "The compound is in the lowest of the ordered structures that were tried, which isn't always the one that is known, and it may form only when hot or under pressure. Most measured compounds of Cu, Ni, Fe and Co give out more heat than is calculated, so a positive heat needn't mean that one doesn't form. The rivals are the elements and a list of binary compounds, calculated in the same way, with no solid solutions or ternary compounds. Phonons aren't tested.", "volume_change_on_forming_from_the_solid_elements_percent": 1.47, "heat_of_formation_kJ_per_mole_of_atoms": -21.72, "energy_above_its_rivals_kJ_per_mole_of_atoms": -7.67, "rivals_lowest_mixture_by_shares_of_the_atoms": {"Ga": 0.333, "AuGa": 0.667}, "largest_move_of_an_atom_on_relaxing_angstrom": 0.0, "largest_strain_of_the_cells_shape_percent": 0.0, "passes_the_test_of_stability": true, "test_of_stability": "On relaxing, no atom moves by over 0.6 Å and the cell's shape strains by at most 12%. The crystal also lies at most 5 kJ for each mole of atoms above its rivals, or, if the compound without additives already lies above its own rivals, at most 5 kJ more than that.", "volume_cubic_angstrom_per_atom": 18.913, "density_g_per_cm3": 9.845, "structure_before_relaxing": {"cell_angstrom": [[0.0, 3.0315, 3.0315], [3.0315, 0.0, 3.0315], [3.0315, 3.0315, 0.0]], "symbols": ["Au", "Ga", "Ga"], "fractional_positions": [[0.0, 0.0, -0.0], [0.25, 0.25, 0.25], [0.75, 0.75, 0.75]]}, "structure_after_relaxing": {"cell_angstrom": [[0.0, 3.0499, 3.0499], [3.0499, 0.0, 3.0499], [3.0499, 3.0499, 0.0]], "symbols": ["Au", "Ga", "Ga"], "fractional_positions": [[0.0, 0.0, -0.0], [0.25, 0.25, 0.25], [0.75, 0.75, 0.75]]}, "hill_moduli_GPa": {"young": 52.1, "bulk": 86.5, "shear": 18.6}, "elastic_constants_in_the_relaxed_structures_axes_GPa": [[100.9, 79.4, 79.4, 0.0, -0.0, -0.0], [79.4, 100.9, 79.4, 0.0, -0.0, -0.0], [79.4, 79.4, 100.9, 0.0, -0.0, -0.0], [0.0, 0.0, 0.0, 26.9, 0.0, 0.0], [-0.0, -0.0, -0.0, 0.0, 26.9, -0.0], [-0.0, -0.0, -0.0, 0.0, -0.0, 26.9]], "elasticity": "Voigt order xx, yy, zz, yz, xz, xy, with engineering shears, from stresses under strains of about 1% with the atoms relaxed. The moduli are Hill's means for random grains.", "run_times": ["r²SCAN relaxation of the cell, 2 runs (3 atoms): 11 to 17 s each on 4 vCPUs (Intel Xeon).", "r²SCAN relaxation in a strained cell, 3 runs (3 atoms): 31 to 155 s each on 4 vCPUs (Intel Xeon).", "r²SCAN bands in the DFT code (3 atoms): 6 s on 16 vCPUs (Intel Xeon)."]}